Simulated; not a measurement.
{"film": "amorphous Ga–Zn oxide (Ga:Zn = 1:2)", "defect": "one H in an oxygen vacancy", "series": "Single H atoms in oxygen vacancies in amorphous Ga–Zn oxide (Ga:Zn = 1:2), from site to site", "method": "Plane-wave PAW DFT in our DFT code, at the one k-point (¼, ¼, ¼) and at the film's own fixed lattice. r²SCAN found the structures, with the middle of a smooth cutoff at 330 eV in the searches and then at 540 eV. HSE06, DD-PBE0 and HISS are single points at those structures, at 510 eV. DD-PBE0 has 1/ε∞ = 0.302 of exact exchange, by the film's calculated ε∞, and HISS is a double range-separated hybrid. An even number of electrons was relaxed without spin, and then tested for a lower magnetic state in r²SCAN, but in the hybrids only at saddles with a narrow gap. \"HSE06, relaxed\" is no single point, but has each structure converged again in HSE06. At each charge DFT relaxed starting structures about the site, and for a full shell that stayed there a learned potential proposed more. The lowest form at the site was taken, which needn't be the lowest in the cell. Where hops were searched, it then settled, step by step, into any lower minimum that it reaches with its electrons kept, either over less than 0.2 eV or, if that minimum is no hop away, by a way no higher than its lowest hop. Values are for the settled form unless they say otherwise. Only forms with the H on metal were searched, and a hydroxyl beside trapped electrons may lie lower. Further electrons count as the defect's if a metal within 4.2 Å of the H has a good share of them, so their trap may be a new bond beside it. Some starts at −1 moved metals or an O by 1 to 3 Å to make room for one, and how fast such a form arises is unknown. The learned potential followed up only the first round of those starts, and only where that gave a new or lower form. A formation energy has the Fermi level at the conduction edge, counts O from ½O₂ and H from ½H₂ at rest, and has Kumagai and Oba's correction for a charge's images. A level (q/q′) is the Fermi level at which those charges tie. Levels are counted from the same method's conduction edge in the perfect cell, with its atoms at rest, so a negative one is in the gap and a positive one in the band. That edge is at Γ, from a 2×2×2 mesh. Electrons that spread over more than a quarter of the atoms are the band's, and give no value. Atoms' shares and charges, lengths and harmonic wavenumbers are r²SCAN's. A free energy adds the ideal gas and three modes for each atom that comes or goes, and no other change in the film's vibrations or edges. To see whether the glass itself had relaxed, each full shell's form was undone, with any missing O put back in the best of up to 25 holes. A form one hop away wasn't, and may include such a gain. It's the end of one of the lowest few hops, and others may end lower. In, Ga and Zn count as bonded to O within 2.65, 2.35 and 2.5 Å, and to H within 2.45, 2.2 and 2.25. A bond to O is broken or made if it passes that by 0.15 Å on both sides. Coordinates are in Å from the O, the vacant site, the H or the middle of two H.", "film's_making": "The film is modelled by 7 cubic, periodic and stoichiometric cells of 156 atoms, with no surface and no hydrogen of their own. A learned potential cooled each from a melt, at 30 K/ps from 1,900 to 700 K, at no pressure. Most compositions were cooled more slowly, but those like this one then tend to crystallise. 1 more of this film's cells was dropped for beginning to crystallise. r²SCAN relaxed the cells to zero pressure, though a cube keeps a shear stress of about 1 GPa, and aged them: it put a vacancy (neutral, and +2) or a proton at each O, or a hydride beside each metal atom, relaxed, undid that and relaxed again, and kept any form that was over 0.04 eV lower with no O–O or metal–metal bond. A wider search can still find lower ones. A sputtered or ALD film isn't made so, and its structure may differ.", "known_errors": "At 34 sites r²SCAN's search was repeated with twice the effort and another seed. Of their 60 forms, 49 kept their energy within 0.05 eV. Seven came out lower, by up to 0.4 eV (about 30% of r²SCAN's gap), and four higher, by up to 0.75. Forms in five compositions were relaxed again in cells eight times as large, in r²SCAN at the lower cutoff and with no new search. Some bare vacancies then gave their electrons to the band, and fell by 0.4 to 1.5 eV (30% of r²SCAN's gap or more), so the small cell can hold forms that a film wouldn't. They were all three neutral ones whose filled level lay within 0.3 eV of the conduction edge, three of 13 from there to 0.7, and seven of nine at +1 within 0.6, but none of 13 deeper forms. With electrons kept at the defect, 39 levels moved by 0.05 eV (root mean square; 4% of that gap), and 81 formation energies by 0.06, but 20 others, in which more than five atoms move over 0.5 Å, by 0.18 (15%). At the same structures, 16 r²SCAN levels differed in VASP by 0.04 eV, and 40 formation energies by 0.07 (root mean squares; 3 and 5% of the gap). From each method's conduction edge, 29 levels lay on average 0.57 eV higher in r²SCAN than in the RPA with G₀W₀'s edge, and 0.40 higher in HSE06 (19 and 14% of G₀W₀'s gap). DD-PBE0's and HISS's differed from the RPA's by 2 and 5% of it (root mean squares), though their gaps are 17% wider. Those tests were made before starts that rearrange the film were added at −1. With about twice the starts, that form's energy then stayed within 0.05 eV at 11 of 16 sites, fell at two, by up to 0.7 eV (about half of r²SCAN's gap), and rose at three, by up to 0.5. In cells eight times as large, 20 forms with two electrons trapped beside one H were relaxed again too. Five of the nine whose filled level lay over r²SCAN's conduction edge or within 0.3 eV of it gave them to the band, but none of 11 deeper ones. With their electrons kept, their levels moved by 0.05 eV (root mean square; 3% of r²SCAN's gap). ", "lab_check": "We found no measured thermodynamic level or formation energy of this defect in an amorphous film, so those and their trends with composition are unchecked. In crystalline ZnO, r²SCAN makes H on an O site a shallow donor, as is observed. Five of hydrogen's harmonic wavenumbers in crystalline ZnO and In₂O₃ were 5.3% from measured ones in r²SCAN (root mean square, with the stretches' anharmonicity taken out), which just misses our bar of 5%. This defect's two were 8% low and 5% high. HSE06's gap of amorphous InGaZnO₄ is 21% under measured ones, and DD-PBE0's and HISS's are 8 to 9% over.", "cell": {"atoms": "Ga24 Zn48 O84", "side_Å": 12.54, "film's_density_g/cm³": 5.14}, "site": "cell 6, site 73 (GaZn2), an O that was chosen at random, apart from its cell's others", "that_O_in_the_perfect_film": {"its_metals_(and_how_many_O_each_has)": "Ga at 1.82 Å (4 O), Zn at 1.92 Å (4 O), Zn at 1.99 Å (4 O)", "Bader_charge_e": -1.32, "electron's_potential_energy_over_the_mean_at_O_eV": 0.64, "atoms_within_3.5_Å_xyz": "O 0.00 0.00 0.00; Ga -1.28 -0.64 1.12; Zn 1.86 0.16 -0.45; Zn -0.51 1.22 -1.49; O 1.38 1.60 -1.77; O -2.76 -0.99 0.09; O -1.80 0.82 2.18; O -0.89 -2.00 2.24; O -1.43 2.77 -0.65; O -1.47 0.27 -2.87; Zn -2.56 -0.87 -1.79; Zn -0.06 1.43 3.07; Zn -1.92 2.50 1.26; O 3.08 1.06 1.01"}, "cell's_gap_eV": {"r²SCAN": 1.54, "HSE06": 2.76, "DD-PBE0": 3.98, "HISS": 3.66, "HSE06, relaxed": 2.77}, "calculated_static_permittivity_in_the_correction": 10.6, "charges": [{"charge": "+1", "starting_structures": "28", "hydrogen_is": "H on metal", "hydrogen": [{"nearest_O_Å": 2.843, "its_metals": "Ga at 1.68 Å (3 O), Zn at 1.94 Å (3 O)", "Bader_charge_e": -0.47}], "from_the_chosen_site_Å": 0.34, "film's_change": {"furthest_move": "Zn by 0.47 Å", "bonds_made": "2 Zn–O"}, "atoms_within_3.5_Å_xyz": "H 0.00 0.00 0.00; Ga -1.34 -0.46 0.91; Zn 1.74 0.42 -0.75; Zn -0.71 1.81 -1.99; O -1.83 1.02 1.92; O -2.77 -0.79 -0.17; O 1.18 1.72 -2.05; O -1.08 -1.88 1.97; O 2.85 1.28 0.75; O 3.05 -1.03 -0.76; Zn -0.13 1.73 2.90; O -1.50 0.47 -3.07; Zn -2.71 -0.63 -2.06", "H's_wavenumbers_cm⁻¹": [1463, 636, 633], "formation_energy_eV": {"r²SCAN": 3.46, "HSE06": 3.64, "DD-PBE0": 4.21, "HISS": 4.31, "HSE06, relaxed": 3.65}, "of_which_the_images'_correction_in_r²SCAN_eV": 0.16, "a_lower_form_one_hop_away": {"hop": "from H on metal to a hydroxyl", "barrier_in_r²SCAN_eV": 1.92, "formation_energy_eV": {"r²SCAN": 3.32, "HSE06": 3.42, "DD-PBE0": 4.01, "HISS": 4.16, "HSE06, relaxed": 3.43}}, "to_add_for_a_free_energy_eV": {"for its H, against 0.05 bar of H₂": {"100 °C": 0.28}, "note": "Those two gases can't be in equilibrium together. In H₂, water sets a far lower potential for O, which wasn't calculated."}}, {"charge": "0", "starting_structures": "11, of which 6 gave electrons to the conduction band", "hydrogen_is": "H on metal", "hydrogen": [{"nearest_O_Å": 2.842, "its_metals": "Zn at 1.63 Å (3 O), Zn at 1.67 Å (3 O)", "Bader_charge_e": -0.43}], "trapped_electrons": {"of_the_highest_filled_level": "Ga with 3 O has 25% (and gains 0.47 e), Zn with 3 O has 19% (and gains 0.24 e)", "closest_of_those_metals": "Ga–Zn at 2.74 Å, against 3.29 in the perfect film"}, "from_the_chosen_site_Å": 1.01, "film's_change": {"furthest_move": "O by 1.79 Å", "move_over_0.5_Å": "4 O, 2 Zn and 1 Ga", "bonds_broken": "3 Zn–O", "bonds_made": "1 Ga–O and 2 Zn–O"}, "trapped_electrons'_Kohn–Sham_level_eV": {"r²SCAN": -0.89, "HSE06": -1.67, "DD-PBE0": -2.79, "HISS": -2.35, "HSE06, relaxed": -1.55}, "formation_energy_eV": {"r²SCAN": 4.66, "HSE06": 4.69, "DD-PBE0": 4.77, "HISS": 5.08, "HSE06, relaxed": 4.68}}, {"charge": "−1", "starting_structures": "96, of which 31 gave electrons to the conduction band, 15 were passed over, as undoing such a form left the glass itself lower, 13 went to another place or bonding and 6 trapped their charge elsewhere in the film", "hydrogen_is": "H on metal", "hydrogen": [{"nearest_O_Å": 2.851, "its_metals": "Zn at 1.63 Å (3 O), Zn at 1.67 Å (3 O)", "Bader_charge_e": -0.43}], "trapped_electrons": {"of_the_highest_filled_level": "Ga with 3 O has 22% (and gains 0.72 e), Zn with 3 O has 21% (and gains 0.46 e)", "closest_of_those_metals": "Ga–Zn at 2.40 Å, against 3.29 in the perfect film"}, "from_the_chosen_site_Å": 1.2, "film's_change": {"furthest_move": "O by 1.88 Å", "move_over_0.5_Å": "4 O, 2 Zn and 1 Ga", "bonds_broken": "3 Zn–O", "bonds_made": "1 Ga–O and 3 Zn–O"}, "atoms_within_3.5_Å_xyz": "H 0.00 0.00 0.00; Zn 0.96 -0.53 1.20; Zn -1.05 1.07 -0.73; O -2.15 0.01 -1.87; O 0.07 2.47 -1.47; O -0.14 -1.01 2.74; O 2.55 -1.59 0.66; O -2.08 2.39 0.37; O 2.33 0.83 2.12; Zn -3.10 -1.15 -0.66; Zn -0.45 3.40 0.51", "H's_wavenumbers_cm⁻¹": [1852, 588, 426], "trapped_electrons'_Kohn–Sham_level_eV": {"r²SCAN": -0.56, "HSE06": -1.26, "DD-PBE0": -2.33, "HISS": -1.8, "HSE06, relaxed": -1.26}, "formation_energy_eV": {"r²SCAN": 4.35, "HSE06": 4.09, "DD-PBE0": 3.69, "HISS": 4.2, "HSE06, relaxed": 4.07}, "of_which_the_images'_correction_in_r²SCAN_eV": 0.07, "to_add_for_a_free_energy_eV": {"note": "Those two gases can't be in equilibrium together. In H₂, water sets a far lower potential for O, which wasn't calculated."}}], "level_(+1/−1)_from_the_conduction_edge_eV": {"r²SCAN": 0.45, "HSE06": 0.22, "DD-PBE0": -0.26, "HISS": -0.06, "HSE06, relaxed": 0.21}, "that_level_with_the_lower_forms_one_hop_away_eV": {"r²SCAN": 0.52, "HSE06": 0.34, "DD-PBE0": -0.16, "HISS": 0.02, "HSE06, relaxed": 0.32}, "stable_charge_at_the_conduction_edge,_before_any_hop": {"r²SCAN": "+1", "HSE06": "+1", "DD-PBE0": "−1", "HISS": "−1", "HSE06, relaxed": "+1"}, "those_methods_agree_on_it": false, "formation_energy_of_this_site's_vacancy_with_no_H,_before_any_settling_elsewhere,_by_charge_eV": {"+2": {"r²SCAN": 4.67, "HSE06": 5.14, "DD-PBE0": 6.2, "HISS": 6.14, "HSE06, relaxed": 5.16}, "0": {"r²SCAN": 3.94, "HSE06": 3.8, "DD-PBE0": 3.9, "HISS": 4.2, "HSE06, relaxed": 3.79}}, "energy_of_filling_it_from_H₂,_for_each_H,_with_electrons_at_the_conduction_edge_eV": {"from charge 0 to +1": {"r²SCAN": -0.48, "HSE06": -0.16, "DD-PBE0": 0.31, "HISS": 0.11, "HSE06, relaxed": -0.14}, "from charge +2 to +1": {"r²SCAN": -1.21, "HSE06": -1.5, "DD-PBE0": -1.99, "HISS": -1.82, "HSE06, relaxed": -1.52}}, "notes": ["In HISS, the other charge is the stable one after that hop."], "note_on_the_runs": "A run of rough relaxations has up to four, with the time of all and the steps of the longest.", "run_times": ["rough r²SCAN relaxations of a search, in our DFT code, 92 runs (156 atoms): 86 to 2,530 s each on 4 vCPUs (AMD EPYC, AMD EPYC 9755, Intel Xeon).", "relaxations with a learned potential, and not DFT, 2 runs (156 atoms): 5 to 9 s each on one shared H100.", "r²SCAN relaxation and single point, in our DFT code, 6 runs (156 atoms): 130 to 698 s each on 8 vCPUs (AMD EPYC, AMD EPYC 9755, Intel Xeon).", "single points in HSE06, DD-PBE0, HISS, with the search for lower states, in our DFT code, 5 runs (156 atoms): 38 to 126 s each on one H100.", "HSE06 relaxation and single point, in our DFT code, 5 runs (156 atoms): 21 to 51 s each on one H100.", "r²SCAN force constants by finite differences, in our DFT code, 3 runs (156 atoms): 239 to 328 s each on 8 vCPUs (AMD EPYC 9755, Intel Xeon).", "the molecule O₂ in each method, in our DFT code (2 atoms): 43 s on one H200.", "the molecule H₂ in each method, in our DFT code (2 atoms): 42 s on one H200.", "single points in r²SCAN, HSE06, DD-PBE0, HISS, with the search for lower states, in our DFT code (156 atoms): 105 s on one H100.", "single points in HSE06, with the search for lower states, in our DFT code (156 atoms): 33 s on one H100."]}